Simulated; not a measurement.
{"material": "amorphous SiO₂/largely crystalline HfO₂ with an oxide layer of 75% Pm and 25% Pb", "family": "dipole layers between amorphous silica and largely crystalline hafnia", "design": {"dopant": "Pm", "codopant": "Pb", "share": 25}, "added_cations_1e14_per_cm2": {"Pb": 1.81, "Pm": 5.44}, "method": "Learned potentials made this structure. NEP89 quenched the two films, and PET-MAD relaxed them, and then, with every mass set to 25 u, melted the middle of the stack at 5000 K, held it at 3200 K for 4.5 ps, cooled it to 1400 K in 9 ps and then to 100 K, and relaxed it. r²SCAN in our DFT code at 500 eV (PAW, Γ point, dipole correction) then relaxed it for up to 12 steps, towards 0.12 eV/Å. Atoms tagged 0 stayed where the potentials put them, and those tagged 2 moved as one body. The undoped stacks' and crystalline oxides' values were calculated beforehand in our DFT code, with the same PAW files. A threshold shift is the vacuum step of a blank, which is the same stack with a layer of HfO₂, less this stack's. The learned potential is poor for open 4f shells, so it melted La in place of Pm, and only the DFT relaxation tells the two apart. There Pm is trivalent, with its 4f electrons held in the core, so their levels are left out of the gap.", "check_against_measurements": "This method missed its check: for six elements, differences between mean shifts were 0.32 V off, where 0.25 was allowed and predicting no change gives 0.44. That supports a large change's direction, and not its size. The other quantities are unchecked. No measured shift was compared for Pb. No measured shift was compared for Pm.", "limits": "There is no silicon channel, gate metal or fixed charge, and the layer was put at the interface by hand. The potentials have no explicit long-range electrostatics. PET-MAD's energies favour large dipoles more than r²SCAN's do, so it probably exaggerates differences between layers. The slab's free faces can set its gap. The melt's height is fixed by an assumed volume for each oxide, which the added thickness mostly repeats.", "note": "This is one small glass. Its step scatters from glass to glass by 0.6 to 1.2 V, depending on the layer, so only the mean of many is a prediction. A state's shares are as our DFT code divides it among the atoms, and another division would give other shares.", "caution": "Some of these results are doubtful; see the notes after them.", "zero_of_the_shifts": "The blank only adds HfO₂ to HfO₂, which should shift nothing, yet its vacuum step lies 0.26 ± 0.05 V from that of the stack with no layer, for an unknown cause. So the zero of these shifts is unsure by about that much, and those from the blank were mostly more negative than the measured ones.", "threshold_shift_of_all_cells_V": {"mean": -0.621, "standard_error": 0.069, "cells": 128, "mean_from_the_stack_with_no_layer": -0.356}, "r2SCAN": {"vacuum_step_hafnia_less_silica_eV": 0.255, "slab_gap_eV": 3.074, "highest_filled_state_shares": {"O": 0.95, "Si": 0.0, "Hf": 0.05, "Pm": 0.0, "Pb": 0.0}, "lowest_empty_state_shares": {"O": 0.45, "Si": 0.03, "Hf": 0.1, "Pm": 0.03, "Pb": 0.4}, "threshold_shift_V": -1.95, "largest_force_left_eV_per_angstrom": 0.094, "dopants": {"Pb": {"effective_coordination_number": 3.34, "oxygen_bond_angstrom": 2.335, "share_of_its_oxygens_on_Si": 0.5, "share_of_its_oxygens_on_Hf": 0.62}, "Pm": {"effective_coordination_number": 5.81, "oxygen_bond_angstrom": 2.393, "share_of_its_oxygens_on_Si": 0.45, "share_of_its_oxygens_on_Hf": 0.71}}, "Si_O_Si_bridges": 42, "oxygens_on_one_Si": 13, "O_O_bonds": 0}, "structure_from_the_learned_potentials": {"cell_angstrom": [10.5, 10.5, 29.0], "elements": "O O O O O Si Si O O O O O O O Si O O Si O O O Si Si Si Si O O Si O O O Si O Si O O O O O O O Si O O O Si O Si O O Si Si O O Si O Si O O Si Si O O O Si O Si O O Si O Si O O O O Hf Hf O Hf Hf O O O O O O O O Hf O O Hf Hf O Hf O Hf Hf O O O Hf O Hf Hf O Hf O Hf O O O O Hf O Hf Hf O Hf O Hf O Hf O O O O O O O O O O O O O O O Hf Hf Hf O O O Pm Pm Pm O O Pm O O Pb O Pb O Pm Pm O O O O", "tags": "0001000011000001111000010111010011111001001001101011111011010011100111102112122122111112222121222111112112221121221212221112111222121122212121121111111111111111111", "positions_angstrom": [[8.595, 2.858, 5.077], [7.49, 2.323, 7.387], [4.572, 2.184, 7.672], [5.33, 6.564, 11.246], [8.938, 7.068, 8.328], [7.246, 3.088, 5.978], [4.482, 1.883, 6.082], [7.182, 4.684, 6.261], [7.53, 3.811, 11.835], [2.268, 10.366, 10.319], [0.291, 10.341, 7.742], [3.583, 8.041, 5.625], [9.866, 8.601, 6.035], [5.073, 6.066, 6.189], [10.054, 2.414, 5.679], [9.995, 4.682, 11.617], [1.149, 2.906, 11.224], [3.979, 2.871, 9.069], [2.662, 2.071, 9.532], [5.875, 2.416, 5.398], [7.478, 7.368, 6.227], [3.532, 6.531, 6.229], [8.811, 2.454, 8.309], [4.58, 7.945, 11.494], [6.568, 6.095, 6.764], [8.795, 3.666, 9.393], [4.254, 8.725, 10.13], [2.099, 1.444, 10.987], [2.935, 6.519, 7.75], [3.695, 4.499, 9.266], [10.207, 0.818, 5.341], [3.209, 9.513, 6.213], [1.052, 0.704, 12.182], [8.481, 8.881, 11.214], [4.382, 5.81, 13.774], [5.824, 1.134, 12.281], [9.014, 1.148, 9.231], [2.65, 5.409, 5.415], [6.499, 6.269, 8.385], [5.113, 2.57, 10.22], [4.184, 0.282, 5.837], [2.167, 3.931, 5.956], [1.209, 5.319, 9.797], [8.343, 9.506, 7.854], [10.048, 2.59, 7.289], [7.657, 6.868, 9.338], [3.345, 1.683, 12.071], [9.527, 10.202, 8.751], [7.976, 5.873, 10.541], [0.786, 3.398, 5.253], [2.903, 6.205, 13.28], [6.293, 10.249, 12.846], [9.678, 9.466, 10.217], [1.727, 8.023, 9.855], [1.072, 4.524, 11.213], [2.064, 4.099, 7.591], [2.818, 9.094, 9.395], [5.418, 8.924, 12.505], [1.741, 9.798, 5.617], [8.593, 4.41, 10.814], [8.673, 8.107, 7.059], [3.147, 9.31, 7.815], [2.07, 5.202, 12.286], [7.753, 9.996, 12.148], [9.098, 7.046, 17.228], [3.262, 2.797, 5.552], [2.335, 5.307, 8.662], [7.395, 8.24, 10.19], [4.992, 3.583, 12.714], [4.838, 2.299, 11.793], [7.523, 6.86, 16.872], [0.245, 10.005, 6.151], [4.042, 2.679, 23.856], [1.363, 4.38, 18.676], [9.753, 7.536, 15.779], [1.6, 2.679, 23.917], [5.456, 0.802, 16.019], [2.75, 4.428, 23.491], [9.25, 7.928, 21.902], [0.949, 7.984, 19.42], [0.161, 6.177, 22.392], [9.291, 9.683, 23.853], [3.182, 5.368, 17.003], [1.994, 2.588, 16.686], [2.918, 9.55, 19.501], [5.22, 4.248, 18.199], [1.194, 9.717, 14.827], [9.29, 2.682, 23.855], [6.849, 2.68, 23.91], [2.749, 0.928, 23.49], [6.53, 0.93, 22.092], [5.475, 2.339, 20.285], [7.996, 4.43, 23.484], [6.511, 2.683, 18.688], [1.6, 9.676, 23.915], [0.163, 2.68, 22.386], [9.252, 0.936, 21.899], [1.148, 2.232, 18.496], [4.085, 0.795, 19.773], [5.01, 7.527, 17.95], [0.545, 2.928, 14.414], [9.575, 8.304, 18.188], [2.749, 7.927, 23.492], [9.812, 5.696, 17.677], [3.292, 4.87, 18.965], [5.411, 6.18, 22.382], [6.525, 4.43, 22.093], [7.996, 7.929, 23.484], [4.465, 2.234, 15.217], [0.145, 9.385, 16.432], [4.002, 0.93, 21.905], [7.56, 7.311, 19.606], [6.849, 6.181, 23.908], [4.043, 9.682, 23.862], [8.856, 1.426, 17.12], [4.001, 7.934, 21.906], [4.276, 8.037, 19.777], [7.999, 0.93, 23.482], [1.278, 0.929, 22.101], [0.165, 9.678, 22.386], [1.526, 8.237, 17.456], [9.783, 4.536, 19.508], [2.657, 6.749, 19.507], [5.412, 2.68, 22.384], [7.049, 2.23, 16.584], [0.27, 0.546, 17.633], [7.975, 1.139, 18.828], [1.276, 4.431, 22.105], [1.602, 6.178, 23.923], [4.045, 6.18, 23.859], [0.034, 6.302, 20.219], [6.85, 9.681, 23.91], [5.108, 6.123, 20.165], [5.156, 1.072, 18.025], [9.247, 4.436, 21.9], [3.998, 4.434, 21.902], [9.291, 6.179, 23.864], [8.831, 10.236, 15.988], [1.278, 7.924, 22.104], [6.502, 6.107, 18.633], [5.411, 9.681, 22.387], [6.104, 5.21, 12.463], [0.01, 2.778, 20.177], [6.527, 7.931, 22.094], [7.129, 6.11, 13.828], [1.062, 8.847, 11.932], [3.372, 7.853, 16.198], [7.893, 8.034, 14.479], [7.732, 4.357, 19.072], [2.93, 2.384, 19.398], [2.289, 1.339, 14.689], [2.001, 6.557, 14.554], [5.469, 9.679, 20.25], [9.841, 2.15, 12.804], [9.89, 3.09, 17.577], [5.05, 4.358, 15.756], [6.476, 10.243, 14.452], [8.21, 9.41, 20.041], [0.956, 4.595, 16.153], [0.089, 9.523, 20.282], [9.288, 8.031, 12.317], [3.946, 10.063, 15.806], [3.182, 7.616, 12.371]]}, "structure_after_r2SCAN": {"cell_angstrom": [10.5, 10.5, 29.0], "elements": "O O O O O Si Si O O O O O O O Si O O Si O O O Si Si Si Si O O Si O O O Si O Si O O O O O O O Si O O O Si O Si O O Si Si O O Si O Si O O Si Si O O O Si O Si O O Si O Si O O O O Hf Hf O Hf Hf O O O O O O O O Hf O O Hf Hf O Hf O Hf Hf O O O Hf O Hf Hf O Hf O Hf O O O O Hf O Hf Hf O Hf O Hf O Hf O O O O O O O O O O O O O O O Hf Hf Hf O O O Pm Pm Pm O O Pm O O Pb O Pb O Pm Pm O O O O", "tags": "0001000011000001111000010111010011111001001001101011111011010011100111102112122122111112222121222111112112221121221212221112111222121122212121121111111111111111111", "positions_angstrom": [[8.595, 2.858, 5.077], [7.49, 2.323, 7.387], [4.572, 2.184, 7.672], [5.336, 6.462, 11.079], [8.938, 7.068, 8.328], [7.246, 3.088, 5.978], [4.482, 1.883, 6.082], [7.182, 4.684, 6.261], [7.575, 3.678, 11.777], [2.28, 10.274, 10.288], [0.291, 10.341, 7.742], [3.583, 8.041, 5.625], [9.866, 8.601, 6.035], [5.073, 6.066, 6.189], [10.054, 2.414, 5.679], [10.045, 4.623, 11.624], [1.096, 2.774, 11.104], [3.989, 2.835, 9.082], [2.691, 1.988, 9.497], [5.875, 2.416, 5.398], [7.478, 7.368, 6.227], [3.532, 6.531, 6.229], [8.811, 2.454, 8.309], [4.583, 7.83, 11.378], [6.568, 6.095, 6.764], [8.851, 3.681, 9.355], [4.26, 8.634, 10.032], [2.101, 1.35, 10.934], [2.935, 6.519, 7.75], [3.684, 4.463, 9.275], [10.207, 0.818, 5.341], [3.209, 9.513, 6.213], [1.071, 0.596, 12.114], [8.565, 8.863, 11.126], [4.513, 5.801, 13.642], [5.802, 1.005, 12.333], [9.005, 1.142, 9.228], [2.65, 5.409, 5.415], [6.499, 6.269, 8.385], [5.122, 2.508, 10.229], [4.184, 0.282, 5.837], [2.167, 3.931, 5.956], [1.177, 5.249, 9.759], [8.343, 9.506, 7.854], [10.048, 2.59, 7.289], [7.678, 6.806, 9.341], [3.344, 1.609, 12.038], [9.527, 10.202, 8.751], [7.986, 5.79, 10.538], [0.786, 3.398, 5.253], [2.994, 6.023, 13.126], [6.411, 10.084, 12.661], [9.779, 9.411, 10.151], [1.737, 7.918, 9.797], [1.094, 4.394, 11.144], [2.064, 4.099, 7.591], [2.811, 9.005, 9.364], [5.448, 8.829, 12.328], [1.741, 9.798, 5.617], [8.648, 4.339, 10.817], [8.673, 8.107, 7.059], [3.147, 9.31, 7.815], [2.232, 4.966, 12.137], [7.796, 10.089, 11.815], [9.555, 6.566, 16.837], [3.262, 2.797, 5.552], [2.335, 5.307, 8.662], [7.451, 8.167, 10.183], [5.042, 3.5, 12.697], [4.867, 2.196, 11.804], [7.974, 6.41, 16.49], [0.245, 10.005, 6.151], [4.571, 2.12, 23.418], [1.818, 3.846, 18.294], [10.142, 7.08, 15.372], [2.13, 2.12, 23.478], [5.691, 0.294, 15.708], [3.279, 3.869, 23.053], [9.779, 7.369, 21.464], [1.479, 7.453, 18.997], [0.69, 5.618, 21.954], [9.82, 9.124, 23.414], [3.618, 4.838, 16.614], [2.453, 2.17, 16.334], [3.396, 8.959, 19.109], [5.67, 3.656, 17.78], [1.534, 9.32, 14.273], [9.819, 2.123, 23.416], [7.378, 2.121, 23.471], [3.278, 0.369, 23.052], [7.059, 0.372, 21.653], [5.953, 1.78, 19.867], [8.525, 3.871, 23.045], [6.996, 2.119, 18.288], [2.129, 9.117, 23.477], [0.692, 2.121, 21.948], [9.782, 0.377, 21.46], [1.592, 1.691, 18.082], [4.54, 0.226, 19.39], [5.483, 6.95, 17.51], [0.835, 2.6, 14.259], [10.054, 7.821, 17.786], [3.278, 7.368, 23.054], [10.248, 5.196, 17.266], [3.759, 4.306, 18.566], [5.94, 5.621, 21.944], [7.054, 3.872, 21.654], [8.526, 7.37, 23.046], [4.698, 1.716, 14.895], [0.662, 8.844, 15.957], [4.531, 0.372, 21.466], [8.092, 6.734, 19.169], [7.378, 5.622, 23.47], [4.572, 9.124, 23.424], [9.289, 0.885, 16.685], [4.53, 7.375, 21.467], [4.79, 7.481, 19.356], [8.528, 0.372, 23.044], [1.807, 0.37, 21.662], [0.694, 9.119, 21.947], [2.007, 7.704, 17.011], [10.253, 3.992, 19.123], [3.165, 6.184, 19.094], [5.941, 2.121, 21.945], [7.468, 1.676, 16.191], [0.803, 0.047, 17.061], [8.454, 0.487, 18.382], [1.805, 3.872, 21.667], [2.131, 5.618, 23.484], [4.574, 5.621, 23.42], [0.549, 5.763, 19.785], [7.379, 9.122, 23.472], [5.632, 5.576, 19.733], [5.6, 0.525, 17.676], [9.776, 3.877, 21.461], [4.527, 3.875, 21.464], [9.82, 5.62, 23.425], [9.303, 9.696, 15.553], [1.807, 7.365, 21.665], [7.016, 5.538, 18.224], [5.94, 9.122, 21.948], [6.159, 5.147, 12.311], [0.491, 2.229, 19.767], [7.056, 7.372, 21.655], [7.203, 6.037, 13.606], [1.116, 8.807, 11.877], [3.882, 7.218, 15.859], [8.203, 7.802, 14.406], [8.194, 3.794, 18.665], [3.366, 1.788, 19.002], [2.511, 0.975, 14.429], [2.136, 6.173, 14.459], [5.979, 9.114, 19.809], [9.897, 1.992, 12.806], [10.313, 2.552, 17.229], [5.417, 3.805, 15.387], [6.829, 9.855, 14.213], [8.775, 8.816, 19.635], [1.387, 4.166, 15.903], [0.586, 8.986, 19.844], [9.361, 8.074, 12.282], [4.276, 9.474, 15.504], [3.169, 7.468, 12.239]]}, "notes_on_the_results": {"known_limit": "Where our DFT code holds a lanthanide's 4f shell in the core, it uses pslibrary's PAW files with an added f projector. That projector was set by agreement with VASP, so a repeat in VASP isn't wholly independent. "}, "run_times": ["melt and quench of 2 cells with the learned potential PET-MAD, 64 runs (163 atoms): 2,333 to 4,987 s each on 4 vCPUs (AMD EPYC, Intel Xeon).", "r²SCAN relaxation in our DFT code, 128 runs (163 atoms): 156 to 1,598 s each on 16 vCPUs (AMD EPYC, Intel Xeon).", "HSE06 single point in our DFT code, 4 runs (163 atoms): 1,265 to 1,348 s each on 16 vCPUs (AMD EPYC, Intel Xeon)."]}